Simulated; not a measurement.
{"formula": "La2O3", "space_group": "R-3", "property": "electric field gradients and quadrupole couplings", "method": {"name": "r²SCAN", "program": "dft", "known_error": "In our tests on 74 crystals, 83 quadrupole couplings of various elements lay typically 10% from the measured ones, and within 25% four times in five, though small ones can be far off."}, "notes": ["The gradients are for atoms at rest. Vzz is the tensor's principal value of largest size. A coupling is the size of eQVzz/h, for the isotope's tabulated quadrupole moment Q (Stone, IAEA, INDC(NDS)-0833, 2021). A site's number counts its element's sites in the structure's order.", "The remaining notes are on the crystal's structure and ground state.", "The gap in r²SCAN is typically 20 to 30% too narrow, by our tests."], "values": {"sites": {"La1": {"Vzz_1e21_V_per_m2": -18.0, "asymmetry": 0.0, "Vzz_axis": "along c", "isotope": "139La", "quadrupole_coupling_size_MHz": 89.8, "highest_NQR_line_MHz": 19.3}, "La2": {"Vzz_1e21_V_per_m2": 20.1, "asymmetry": 0.0, "Vzz_axis": "along c", "isotope": "139La", "quadrupole_coupling_size_MHz": 100, "highest_NQR_line_MHz": 21.5}, "La3": {"Vzz_1e21_V_per_m2": 23.7, "asymmetry": 0.0, "Vzz_axis": "along c", "isotope": "139La", "quadrupole_coupling_size_MHz": 118, "highest_NQR_line_MHz": 25.3}, "O": {"Vzz_1e21_V_per_m2": 1.82, "asymmetry": 0.31, "isotope": "17O", "quadrupole_coupling_size_MHz": 1.13, "highest_NQR_line_MHz": 0.333}}}, "structure": {"cell": {"a": 6.272, "c": 16.626}, "sites": [["La", "3a", 0, 0, 0], ["La", "3b", 0, 0, 0.5], ["La", "6c", 0, 0, 0.2084], ["O", "18f", 0.019, 0.2979, 0.0986]], "relaxed_in": "r²SCAN", "starting_structure": "a calculated one from the Alexandria database"}, "ground_state": {"method": "r²SCAN", "program": "dft", "energy_above_hull_meV_per_atom": 102, "magnetic_order": "none"}, "notes_on_the_results": {"notes": ["The remaining notes are on the crystal's structure and ground state.", "The crystal lies 102 meV per atom above another structure of this formula, one from the Materials Project in space group P-3m1."]}, "run_times": {"this_property": ["r²SCAN single point with electric field gradients (10 atoms, 6×6×6 k-mesh): 13 s on 4 vCPUs (AMD EPYC)."]}}